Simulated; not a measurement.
{"series": "S on O in InGaZnO₄", "what_changes": "the dopant's concentration, and with it the shape of its ordered array", "about": "These values are gathered from the members' own records, and the series may have further members that aren't given here. A pair of members is compared in the methods that have both. The methods disagree on it if two put it in opposite orders, each by more than any stated margin, and it's otherwise too close to tell if one is within that margin. Signs are counted likewise. A percentage is null where the mean size is within the margin. Agreement between methods doesn't show that they're right.", "quantities": [{"quantity": "free electrons for each dopant, with holes negative", "methods_and_checks": ["Plane-wave PAW calculations in VASP 6.6.1 (our patched build) of ordered supercells with the undoped lattice, on r²SCAN's structures (with rVV10 in a layered host), with no spin–orbit coupling. Our own script unfolds their bands onto the host's."], "members": [{"member": "1.56% of the O sites (7.7×10²⁰ cm⁻³)", "note": "It takes the site O 3a, beside 1 Ga and 3 Zn. Another site or form lies close, and the other methods might prefer it.", "r²SCAN": 0.0, "TASK": 0.0, "LAK": 0.0}, {"member": "2.78% of the O sites (1.4×10²¹ cm⁻³)", "note": "It takes the site O 3a, beside 1 Ga and 3 Zn. Another site or form lies close, and the other methods might prefer it. In HSE06 a band edge isn't well defined.", "HSE06": 0.0, "r²SCAN": 0.0, "TASK": 0.0, "LAK": 0.0}, {"member": "6.25% of the O sites (3.1×10²¹ cm⁻³)", "note": "It takes the site O 3a, beside 1 Ga and 3 Zn. Another site or form lies close, and the other methods might prefer it.", "HSE06": 0.0, "r²SCAN": 0.0, "TASK": 0.0, "LAK": 0.0}], "agreement": {"margin": 0.15, "all methods": {"on_each_member's_sign": {"agree": 0, "disagree": 0, "too_close_to_tell": 3}, "on_each_pair's_order": {"agree": 0, "disagree": 0, "too_close_to_tell": 3}}, "TASK against r²SCAN": {"on_each_member's_sign": {"agree": 0, "disagree": 0, "too_close_to_tell": 3}, "on_each_pair's_order": {"agree": 0, "disagree": 0, "too_close_to_tell": 3}, "mean_difference": 0.0, "mean_absolute_difference_as_percent_of_the_mean_size": null, "mean_absolute_difference_in_changes_between_members_as_percent_of_their_mean_size": null}, "LAK against r²SCAN": {"on_each_member's_sign": {"agree": 0, "disagree": 0, "too_close_to_tell": 3}, "on_each_pair's_order": {"agree": 0, "disagree": 0, "too_close_to_tell": 3}, "mean_difference": 0.0, "mean_absolute_difference_as_percent_of_the_mean_size": null, "mean_absolute_difference_in_changes_between_members_as_percent_of_their_mean_size": null}, "HSE06 against r²SCAN": {"on_each_member's_sign": {"agree": 0, "disagree": 0, "too_close_to_tell": 2}, "on_each_pair's_order": {"agree": 0, "disagree": 0, "too_close_to_tell": 1}, "mean_difference": 0.0, "mean_absolute_difference_as_percent_of_the_mean_size": null, "mean_absolute_difference_in_changes_between_members_as_percent_of_their_mean_size": null}}}, {"quantity": "the gap between the cell's own filled and empty bands, at the undoped lattice, in eV", "methods_and_checks": ["Plane-wave PAW calculations in VASP 6.6.1 (our patched build) of ordered supercells with the undoped lattice, on r²SCAN's structures (with rVV10 in a layered host), with no spin–orbit coupling. Our own script unfolds their bands onto the host's. It's over the k-points that were run, and counts the dopant's own bands. It's negative where they overlap, and isn't given where the carriers are clearly free or a band is partly filled. "], "members": [{"member": "1.56% of the O sites (7.7×10²⁰ cm⁻³)", "note": "It takes the site O 3a, beside 1 Ga and 3 Zn. Another site or form lies close, and the other methods might prefer it.", "r²SCAN": 1.591, "TASK": 2.531, "LAK": 1.863}, {"member": "2.78% of the O sites (1.4×10²¹ cm⁻³)", "note": "It takes the site O 3a, beside 1 Ga and 3 Zn. Another site or form lies close, and the other methods might prefer it. In HSE06 a band edge isn't well defined.", "HSE06": 2.603, "r²SCAN": 1.563, "TASK": 2.503, "LAK": 1.844}, {"member": "6.25% of the O sites (3.1×10²¹ cm⁻³)", "note": "It takes the site O 3a, beside 1 Ga and 3 Zn. Another site or form lies close, and the other methods might prefer it.", "HSE06": 2.535, "r²SCAN": 1.517, "TASK": 2.447, "LAK": 1.817}], "agreement": {"margin": 0.01, "all methods": {"on_each_member's_sign": {"agree": 3, "disagree": 0}, "on_each_pair's_order": {"agree": 3, "disagree": 0}}, "TASK against r²SCAN": {"on_each_member's_sign": {"agree": 3, "disagree": 0}, "on_each_pair's_order": {"agree": 3, "disagree": 0}, "mean_difference": 0.937, "mean_absolute_difference_as_percent_of_the_mean_size": 60.2, "mean_absolute_difference_in_changes_between_members_as_percent_of_their_mean_size": 13.5}, "LAK against r²SCAN": {"on_each_member's_sign": {"agree": 3, "disagree": 0}, "on_each_pair's_order": {"agree": 3, "disagree": 0}, "mean_difference": 0.284, "mean_absolute_difference_as_percent_of_the_mean_size": 18.3, "mean_absolute_difference_in_changes_between_members_as_percent_of_their_mean_size": 37.8}, "HSE06 against r²SCAN": {"on_each_member's_sign": {"agree": 2, "disagree": 0}, "on_each_pair's_order": {"agree": 1, "disagree": 0}, "mean_difference": 1.03, "mean_absolute_difference_as_percent_of_the_mean_size": 66.8, "mean_absolute_difference_in_changes_between_members_as_percent_of_their_mean_size": 47.8}}}, {"quantity": "the change in the gap between the host's band edges, at the undoped lattice, in eV", "methods_and_checks": ["Plane-wave PAW calculations in VASP 6.6.1 (our patched build) of ordered supercells with the undoped lattice, on r²SCAN's structures (with rVV10 in a layered host), with no spin–orbit coupling. Our own script unfolds their bands onto the host's. None of these functionals has the carriers' dynamical screening, which narrows a real doped crystal's gap, and only the hybrid has part of their exchange. The gap's narrowing by carriers missed our check: for Si in β-Ga₂O₃ and Zn in GaAs, HSE06 gave only about 12% of that inferred from measurements, and the meta-GGAs about 5%. For 11 isovalent dopants in tetrahedral hosts and In₂O₃, HSE06's change of gap, with the lattice free, always had the measured sign, and a median error of 0.02 eV, or 18% (15 to 34% in the meta-GGAs). It missed our check on the differences between one host's dopants. The array's shape matters. For 147 dopants in two shapes of cell, scaled to one concentration, r²SCAN's change of gap differed by a median of 0.012 eV (28% of it), and for one in ten by over 0.04 eV, or more than its own size. The edges are the host's own, at 0.33 of the way from Γ to Z and at Γ, and each is the mean of any states that the dopant splits, at one k-point of the cell. Its own states, a split-off one or another valley may lie further into the gap."], "members": [{"member": "1.56% of the O sites (7.7×10²⁰ cm⁻³)", "note": "It takes the site O 3a, beside 1 Ga and 3 Zn. Another site or form lies close, and the other methods might prefer it.", "r²SCAN": -0.153, "TASK": -0.141, "LAK": -0.115}, {"member": "2.78% of the O sites (1.4×10²¹ cm⁻³)", "note": "It takes the site O 3a, beside 1 Ga and 3 Zn. Another site or form lies close, and the other methods might prefer it. In HSE06 a band edge isn't well defined.", "r²SCAN": -0.176, "TASK": -0.16, "LAK": -0.129}, {"member": "6.25% of the O sites (3.1×10²¹ cm⁻³)", "note": "It takes the site O 3a, beside 1 Ga and 3 Zn. Another site or form lies close, and the other methods might prefer it.", "HSE06": -0.45, "r²SCAN": -0.22, "TASK": -0.21, "LAK": -0.154}], "agreement": {"margin": 0.01, "all methods": {"on_each_member's_sign": {"agree": 3, "disagree": 0}, "on_each_pair's_order": {"agree": 3, "disagree": 0}}, "TASK against r²SCAN": {"on_each_member's_sign": {"agree": 3, "disagree": 0}, "on_each_pair's_order": {"agree": 3, "disagree": 0}, "mean_difference": 0.0127, "mean_absolute_difference_as_percent_of_the_mean_size": 6.9, "mean_absolute_difference_in_changes_between_members_as_percent_of_their_mean_size": 9.0}, "LAK against r²SCAN": {"on_each_member's_sign": {"agree": 3, "disagree": 0}, "on_each_pair's_order": {"agree": 3, "disagree": 0}, "mean_difference": 0.0503, "mean_absolute_difference_as_percent_of_the_mean_size": 27.5, "mean_absolute_difference_in_changes_between_members_as_percent_of_their_mean_size": 41.8}}}, {"quantity": "the change in the gap once the lattice is free, in eV", "methods_and_checks": ["Plane-wave PAW calculations in VASP 6.6.1 (our patched build) of ordered supercells with the undoped lattice, on r²SCAN's structures (with rVV10 in a layered host), with no spin–orbit coupling. Our own script unfolds their bands onto the host's. None of these functionals has the carriers' dynamical screening, which narrows a real doped crystal's gap, and only the hybrid has part of their exchange. The gap's narrowing by carriers missed our check: for Si in β-Ga₂O₃ and Zn in GaAs, HSE06 gave only about 12% of that inferred from measurements, and the meta-GGAs about 5%. For 11 isovalent dopants in tetrahedral hosts and In₂O₃, HSE06's change of gap, with the lattice free, always had the measured sign, and a median error of 0.02 eV, or 18% (15 to 34% in the meta-GGAs). It missed our check on the differences between one host's dopants. The array's shape matters. For 147 dopants in two shapes of cell, scaled to one concentration, r²SCAN's change of gap differed by a median of 0.012 eV (28% of it), and for one in ten by over 0.04 eV, or more than its own size. The edges are the host's own, at 0.33 of the way from Γ to Z and at Γ, and each is the mean of any states that the dopant splits, at one k-point of the cell. Its own states, a split-off one or another valley may lie further into the gap. To that is added the undoped host's change of gap, in r²SCAN, under the strain that would free the doped cell."], "members": [{"member": "1.56% of the O sites (7.7×10²⁰ cm⁻³)", "note": "It takes the site O 3a, beside 1 Ga and 3 Zn. Another site or form lies close, and the other methods might prefer it.", "r²SCAN": -0.193, "TASK": -0.181, "LAK": -0.155}, {"member": "2.78% of the O sites (1.4×10²¹ cm⁻³)", "note": "It takes the site O 3a, beside 1 Ga and 3 Zn. Another site or form lies close, and the other methods might prefer it. In HSE06 a band edge isn't well defined.", "r²SCAN": -0.247, "TASK": -0.232, "LAK": -0.201}, {"member": "6.25% of the O sites (3.1×10²¹ cm⁻³)", "note": "It takes the site O 3a, beside 1 Ga and 3 Zn. Another site or form lies close, and the other methods might prefer it.", "HSE06": -0.615, "r²SCAN": -0.384, "TASK": -0.375, "LAK": -0.319}], "agreement": {"margin": 0.01, "all methods": {"on_each_member's_sign": {"agree": 3, "disagree": 0}, "on_each_pair's_order": {"agree": 3, "disagree": 0}}, "TASK against r²SCAN": {"on_each_member's_sign": {"agree": 3, "disagree": 0}, "on_each_pair's_order": {"agree": 3, "disagree": 0}, "mean_difference": 0.012, "mean_absolute_difference_as_percent_of_the_mean_size": 4.4, "mean_absolute_difference_in_changes_between_members_as_percent_of_their_mean_size": 3.1}, "LAK against r²SCAN": {"on_each_member's_sign": {"agree": 3, "disagree": 0}, "on_each_pair's_order": {"agree": 3, "disagree": 0}, "mean_difference": 0.0497, "mean_absolute_difference_as_percent_of_the_mean_size": 18.1, "mean_absolute_difference_in_changes_between_members_as_percent_of_their_mean_size": 14.1}}}, {"quantity": "the lattice's mean linear strain over the dopants' density, in Å³", "methods_and_checks": ["r²SCAN in VASP 6.6.1 (our patched build): the stress of an ordered supercell, relaxed at the undoped lattice, over the host's stiffness. Against measured lattices, for 17 dopants in Si, Ge, diamond, GaAs, GaSb and two oxides, the median error in the strain over the dopants' density was 0.25 Å³, or 9%, with every sign right, which passed our check. In those oxides, Nb's in SrTiO₃ was 1% too large, and Sn's in In₂O₃ 37% too small. It has no layered host."], "members": [{"member": "1.56% of the O sites (7.7×10²⁰ cm⁻³)", "note": "It takes the site O 3a, beside 1 Ga and 3 Zn. Another site or form lies close, and the other methods might prefer it.", "r²SCAN": 3.86}, {"member": "2.78% of the O sites (1.4×10²¹ cm⁻³)", "note": "It takes the site O 3a, beside 1 Ga and 3 Zn. Another site or form lies close, and the other methods might prefer it. In HSE06 a band edge isn't well defined.", "r²SCAN": 3.92}, {"member": "6.25% of the O sites (3.1×10²¹ cm⁻³)", "note": "It takes the site O 3a, beside 1 Ga and 3 Zn. Another site or form lies close, and the other methods might prefer it.", "r²SCAN": 4.07}]}]}